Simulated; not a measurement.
{"reaction": "[Ru(OH)₃(H₂O)₃] + H⁺ + e⁻ ⇌ [Ru(OH)₂(H₂O)₄]", "what": "Reduction of Ru(III) with only water's ligands, at a net charge of 0, to Ru(II), with a proton for each electron", "about": "An equilibrium in water at 25 °C and infinite dilution, of the sort that decides what wet etches, cleans and polishes dissolve and keep in solution. A complex here has one central atom, and is given in its lowest form found, with whatever number of bound waters that has. Ions and ligands are crossed to fill series, so many of these species would really precipitate, polymerise or react further, or form too slowly to be seen, and none of that is considered.", "series": ["Reduction of M(III) with only water's ligands, at a net charge of 0, to M(II), with a proton for each electron", "Reduction of Ru(III) with only water's ligands, at a net charge of q, to Ru(II), with a proton for each electron"], "method": {"solvent": "There are two models of the water, both inside a continuum. The fuller one gives each solute 12 explicit outer waters, beyond any that are bound to its centre. The other has no outer waters. The continuum has no hydrogen bonds, and hydrates small or highly charged ions too weakly, so without outer waters a reaction that neutralises charge is often too favourable by many powers of ten.", "structures": "The learned potential OrbMol-v2, with a cheap continuum and corrections from DFT, searched the number of bound waters, the donors, the protons' places, the shape and the conformation. The lowest forms were then relaxed in B3LYP-D4 by PySCF, in C-PCM water with SMD's radii, with def2-SVP on H to F, def2-TZVP on heavier atoms (less the main groups' f functions), and diffuse functions on N, chalcogens and halogens. They were ranked by their free energy in ωB97M-V, the main method, less 8 kJ/mol for each bound water, which is our estimate of its gain from outer waters. The lowest was given outer waters, as were any close second and any likely form with one or two more bound waters, which may last only among outer ones. The lowest of those was then taken, by that method and the potential's vibrations, or by DFT's own where those were in doubt. It's used in every method. The model with no outer waters uses the form from which that cluster was begun, which needn't be its own lowest. Except under its clusters, a species is described below as it is with no outer waters.", "outer_waters": "The learned potential searched about 250 arrangements of the outer waters on that form, and B3LYP-D4 relaxed the whole of the likeliest cluster in which the solute keeps its protons and ligands. Its vibrations are from one-sided differences of DFT's forces, less the potential's estimate of their anharmonic error. A solute X has the chemical potential of X(H₂O)₁₂, less that of (H₂O)₁₂ at a twelfth of the liquid's concentration. One minimum so stands for the liquid's many arrangements. Bound waters may come off as it relaxes, which leaves more than 12 outer ones, and those further ones are subtracted at water's own chemical potential. The solute's conformation isn't searched again among the waters, so it may keep an inner hydrogen bond that they would really open. A free ligand, or an ion with only water's ligands, usually has the mean of two or three independent searches. Any CCSD(T) value with outer waters is ωB97M-V's, plus what CCSD(T) changes in the reaction without them, in which each proton is for this counted as H₃O⁺ less H₂O. There is none if a species has another form among the waters.", "free_energies": "All methods share the terms for nuclear motion: a rigid rotor with B3LYP-D4's unscaled harmonic vibrations, from differences of its forces, with Grimme's free-rotor entropy for modes under about 100 cm⁻¹. Small imaginary wavenumbers, which waters' nearly free turns often give, count as real. The terms include the spin's multiplicity and the symmetry number, which for a complex and its clusters is that of its donors on the nearest ideal polyhedron, halved if it's chiral and its ligand isn't. A linear complex has the whole molecule's, if that is larger. Other forms, conformers and orbital degeneracy aren't counted. Solutes are at 1 mol/L, and water is the pure liquid.", "energies": "Final energies are single points by PySCF, in the def2-TZVPD basis with density fitting, in SMD's continuum of water at 25 °C, with SMD18's radii for Br and I and at least 2 Å for each metal. Elements past Kr have def2's scalar-relativistic core potentials, and there is no other relativity, no spin–orbit coupling and no counterpoise correction. The second continuum is C-PCM, with 1.2 times the van der Waals radii (1.32 Å for H, and at least 2.4 Å for metals) and no surface tensions. The values in a vacuum are on the same structures. There most ions with two or more negative charges don't bind their last electrons, which only the basis holds in. Open shells are unrestricted. Several fillings of the centre's open shell were tried where its levels lie close. ", "water": "With outer waters, a water molecule's chemical potential is the step from (H₂O)₁₂ to (H₂O)₁₃, by the means of about 16 searches of each. Without them, it's that of one molecule in the continuum, at 55.34 mol/L.", "electrons": "The electron is at the standard hydrogen electrode, with H₂ gas at 1 bar calculated in the same method.", "properties": "Charges, spins and Wiberg's bond orders are of ωB97M-V's orbitals in SMD, in intrinsic atomic orbitals that are built on the free atoms' Hartree–Fock orbitals. The frontier levels are that calculation's too, where the lowest empty one is often a diffuse state, and the dipole is about the centre of mass.", "tests": "Of 464 species that were searched again with twice the starts, 13 came out over 14 kJ/mol lower with outer waters, which is 2.5 powers of ten in a constant, and 13 as much higher. The largest fall was 25 kJ/mol. Of 925 searches of outer waters on ions that had several, 1 ended over 25 kJ/mol above their middle one, or the lower of two. Such a stray is left out, but wouldn't be noticed in a complex with a ligand, which nearly always has only one. In 189 reactions with no outer waters, ωB97M-V/def2-QZVPPD was 2.9 kJ/mol from the main method on average (4.2% of their free energies' mean size). In 189 reactions with no outer waters, ωB97M-V by Psi4 was 0.9 kJ/mol from the main method on average (1.3% of their free energies' mean size).", "runs": "The runs below include those on rival forms, whose warnings needn't apply to the forms that are used."}, "results": [{"model": "with 12 outer waters", "equation": "[Ru(OH)₃(H₂O)₃] + H⁺ + e⁻ ⇌ [Ru(OH)₂(H₂O)₄]", "known_error": "Against 76 potentials that were measured, or follow from measured constants, ωB97M-V's values with 12 outer waters were 0.20 V off on average (34% of their mean size), with a mean error of +0.12. The other methods' average misses were: PBE0-D3(BJ) 0.19, r²SCAN-D4 0.31, CCSD(T) 0.08 (on 12). Between like-charged cases that differ only in the ion or the ligand, the 104 changes were off by 35% of their measured mean size, and 96% of the 83 of 0.2 V or more had the right sign. Within one oxidation state, the 46 changes were off by 14% of their measured mean size, and 100% of the 35 of 0.2 V or more had the right sign. The check of ωB97M-V, whose marks were 0.3 V, 50% and 85%, was passed. For the 4 with this case's charges, the mean error was +0.08. For the 5 with this ion, the mean error was +0.05, with a standard deviation of 0.07. For the 47 with only water's ligands, the mean error was +0.14, with a standard deviation of 0.27.", "scatter": "Independent searches of one solute's outer waters scatter by about 6 kJ/mol, which here is a standard deviation of about 0.05 in the value.", "standard potential against the hydrogen electrode, in V": {"ωB97M-V": -0.07, "PBE0-D3(BJ)": -0.25, "r²SCAN-D4": -0.65}, "agreement": "The 3 methods agree in sign, and span 0.58. They share the structures and the model of the water, whose errors aren't in that spread."}, {"model": "with no outer waters", "equation": "[Ru(OH)₃(H₂O)₃] + H⁺ + e⁻ ⇌ [Ru(OH)₂(H₂O)₄]", "known_error": "Against 76 potentials that were measured, or follow from measured constants, ωB97M-V's values with no outer waters were 0.47 V off on average (83% of their mean size), with a mean error of +0.43. The other methods' average misses were: PBE0-D3(BJ) 0.36, r²SCAN-D4 0.27, LC-ωPBE-D3(BJ) 0.44, CCSD(T) 0.29 (on 12). Between like-charged cases that differ only in the ion or the ligand, the 104 changes were off by 29% of their measured mean size, and 99% of the 83 of 0.2 V or more had the right sign. Within one oxidation state, the 46 changes were off by 18% of their measured mean size, and 100% of the 35 of 0.2 V or more had the right sign. The check of ωB97M-V, whose marks were 0.3 V, 50% and 85%, was missed. For the 4 with this case's charges, the mean error was +0.25. For the 5 with this ion, the mean error was +0.47, with a standard deviation of 0.24. For the 47 with only water's ligands, the mean error was +0.43, with a standard deviation of 0.37.", "standard potential against the hydrogen electrode, in V": {"ωB97M-V": -0.26, "PBE0-D3(BJ)": -0.49, "r²SCAN-D4": -0.8, "LC-ωPBE-D3(BJ)": -0.45}, "agreement": "The 4 methods agree in sign, and span 0.54, or 208% of ωB97M-V's value. They share the structures and the model of the water, whose errors aren't in that spread.", "in_another_continuum": {"ωB97M-V in C-PCM": -0.16}}], "change_per_unit_of_pH_V": -0.059, "free_energy's_parts_kJ_per_mol, with H₂ as the reductant": {"ωB97M-V energy in a vacuum": -38.6, "ωB97M-V SMD solvation": 29.0, "B3LYP-D4 nuclear motion, with spin and symmetry": 34.8, "total with no outer waters": 25.2, "ωB97M-V change to the model with outer waters": -18.5, "total with 12 outer waters": 6.7}, "species": [{"species": "[Ru(OH)₃(H₂O)₃]", "spin": "doublet", "spins_tried": ["doublet"], "ωB97M-V_⟨S²⟩": 0.753, "coordination_number": 6, "shape": "octahedral", "opposite_each_other": ["H₂O and OH", "H₂O and OH", "H₂O and OH"], "bonds_to_the_centre": [{"donor": "OH", "B3LYP-D4_lengths_Å": [1.953, 1.953, 2.038], "ωB97M-V_bond_orders": [0.66, 0.66, 0.49]}, {"donor": "H₂O", "B3LYP-D4_lengths_Å": [2.167, 2.167, 2.194], "ωB97M-V_bond_orders": [0.24, 0.24, 0.23]}], "ωB97M-V_charges_e": {"Ru": 1.3, "H₂O, on average": 0.15, "OH, on average": -0.58}, "ωB97M-V_spin_on_the_centre": 0.87, "most_positive_proton": {"on": "O", "ωB97M-V_charge_e": 0.436, "B3LYP-D4_bond_length_Å": 0.971}, "ωB97M-V_levels_eV": {"highest filled": -8.108, "lowest empty": 0.448}, "ωB97M-V_dipole_D": 6.77, "ωB97M-V_SMD_solvation_energy_kJ_per_mol": -181.3, "B3LYP-D4_zero_point_energy_kJ_per_mol": 299.2, "symmetry_number": 3, "searched": {"relaxations by the learned potential": 396, "constitutions ranked by DFT": 13, "forms that DFT began to relax": 18}, "B3LYP-D4_harmonic_wavenumbers_cm⁻¹": "10i 66 107 114 136 151 166 172 184 191 212 222 230 310 323 340 344 371 480 487 501 531 542 579 642 646 664 841 905 934 1583 1586 1593 3730 3732 3732 3738 3740 3778 3800 3808 3809", "B3LYP-D4_atoms_Å": "Ru 0.000 0.000 0.000; O -1.678 1.144 0.754; O 0.803 -0.217 2.030; O -0.997 -1.656 0.282; O 1.619 -0.856 -0.679; O 0.940 1.942 -0.203; O -0.761 0.274 -1.870; H 1.806 2.041 0.225; H 0.351 -0.926 2.518; H -1.517 -1.858 -0.512; H -2.024 0.868 1.619; H -0.732 -0.565 -2.354; H 1.565 -0.917 -1.646; H 1.072 2.202 -1.131; H 1.739 -0.480 2.022; H -2.441 1.139 0.150", "its_clusters_with_outer_waters": [{"hydrogen_bonds_given_to_the_outer_waters": 9, "hydrogen_bonds_taken_from_them": 5, "ωB97M-V_charge_on_them_e": -0.01, "B3LYP-D4_bonds_to_the_centre_Å": {"OH": [1.974, 1.992, 2.082], "H₂O": [2.119, 2.128, 2.154]}, "ωB97M-V_chemical_potential_less_that_with_no_outer_waters_kJ_per_mol": -40.0}, {"hydrogen_bonds_given_to_the_outer_waters": 9, "hydrogen_bonds_taken_from_them": 6, "ωB97M-V_charge_on_them_e": -0.06, "B3LYP-D4_bonds_to_the_centre_Å": {"OH": [1.972, 1.992, 2.069], "H₂O": [2.111, 2.129, 2.18]}, "ωB97M-V_chemical_potential_less_that_with_no_outer_waters_kJ_per_mol": -47.2}, {"hydrogen_bonds_given_to_the_outer_waters": 6, "hydrogen_bonds_taken_from_them": 6, "ωB97M-V_charge_on_them_e": -0.12, "B3LYP-D4_bonds_to_the_centre_Å": {"OH": [1.986, 1.992, 2.069], "H₂O": [2.105, 2.113, 2.155]}, "ωB97M-V_chemical_potential_less_that_with_no_outer_waters_kJ_per_mol": -50.3}], "the_first_cluster's_B3LYP-D4_atoms_Å": "Ru 0.000 0.000 0.000; O -1.244 1.557 0.718; O 0.221 -0.626 2.049; O -1.551 -1.237 -0.180; O 1.291 -1.365 -0.608; O 1.614 1.339 0.361; O -0.174 0.681 -1.960; H 2.294 0.907 0.928; H -0.089 -1.554 2.158; H -1.798 -1.418 -1.107; H -1.623 1.360 1.619; H 0.073 -0.066 -2.534; H 1.189 -1.525 -1.563; H 2.022 1.663 -0.483; H 1.179 -0.586 2.287; H -2.039 1.772 0.165; O -2.530 1.003 -2.919; H -1.573 0.947 -2.544; H -2.479 1.537 -3.725; O -3.556 1.958 -0.646; H -3.289 1.696 -1.568; H -3.926 2.851 -0.712; O 0.368 -1.870 -3.360; H -0.616 -1.927 -3.341; H 0.605 -1.766 -4.293; O -3.893 -0.433 0.879; H -4.022 0.400 0.383; H -3.030 -0.771 0.510; O 3.763 -2.719 2.017; H 2.943 -3.117 1.615; H 3.864 -3.154 2.878; O -2.578 0.870 2.951; H -3.128 1.636 3.234; H -3.155 0.348 2.344; O 2.898 -0.170 2.262; H 3.266 0.230 3.064; H 3.305 -1.076 2.194; O -4.047 3.104 3.756; H -4.945 2.892 4.057; H -4.180 3.715 3.014; O 1.565 -3.604 0.725; H 0.722 -3.647 1.216; H 1.460 -2.762 0.181; O -2.343 -1.717 -2.943; H -2.576 -0.766 -3.079; H -3.096 -2.234 -3.264; O -1.047 -3.029 1.686; H -1.833 -3.244 2.208; H -1.361 -2.462 0.920; O 2.029 2.092 -2.169; H 1.837 3.031 -2.305; H 1.134 1.623 -2.193"}, {"species": "[Ru(OH)₂(H₂O)₄]", "spin": "singlet", "spins_tried": ["singlet"], "coordination_number": 6, "shape": "distorted octahedral", "opposite_each_other": ["H₂O and H₂O", "H₂O and OH", "H₂O and OH"], "bonds_to_the_centre": [{"donor": "OH", "B3LYP-D4_lengths_Å": [2.087, 2.091], "ωB97M-V_bond_orders": [0.43, 0.43]}, {"donor": "H₂O", "B3LYP-D4_lengths_Å": [2.15, 2.155, 2.22, 2.223], "ωB97M-V_bond_orders": [0.28, 0.27, 0.23, 0.22]}], "ωB97M-V_charges_e": {"Ru": 0.87, "H₂O, on average": 0.11, "OH, on average": -0.65}, "most_positive_proton": {"on": "O", "ωB97M-V_charge_e": 0.432, "B3LYP-D4_bond_length_Å": 0.971}, "ωB97M-V_levels_eV": {"highest filled": -7.134, "lowest empty": 0.586}, "ωB97M-V_dipole_D": 6.03, "ωB97M-V_SMD_solvation_energy_kJ_per_mol": -152.3, "B3LYP-D4_zero_point_energy_kJ_per_mol": 329.1, "symmetry_number": 2, "searched": {"relaxations by the learned potential": 258, "constitutions ranked by DFT": 5, "forms that DFT began to relax": 6}, "B3LYP-D4_harmonic_wavenumbers_cm⁻¹": "100 103 124 135 142 157 159 161 168 172 184 267 273 312 318 360 369 429 440 444 455 546 558 590 602 656 664 716 743 753 754 1559 1560 1591 1593 3317 3335 3720 3732 3787 3789 3793 3794 3795 3802", "B3LYP-D4_atoms_Å": "Ru 0.000 0.000 0.000; O -1.000 -1.895 -0.581; O -2.050 0.280 0.276; O 0.860 1.808 0.604; O 0.267 -0.656 2.030; O 2.187 -0.161 -0.368; O -0.247 0.709 -2.020; H 0.601 0.074 2.580; H -2.257 0.398 1.214; H 2.663 -0.721 0.266; H -1.831 -1.458 -0.257; H -1.157 1.011 -2.181; H 0.619 2.526 0.002; H -0.568 -0.919 2.451; H -0.838 -2.637 0.022; H 2.224 0.760 0.002; H -0.092 0.024 -2.691", "its_clusters_with_outer_waters": [{"hydrogen_bonds_given_to_the_outer_waters": 9, "hydrogen_bonds_taken_from_them": 6, "ωB97M-V_charge_on_them_e": -0.14, "B3LYP-D4_bonds_to_the_centre_Å": {"OH": [2.12, 2.124], "H₂O": [2.151, 2.167, 2.197, 2.209]}, "ωB97M-V_chemical_potential_less_that_with_no_outer_waters_kJ_per_mol": -64.5}, {"hydrogen_bonds_given_to_the_outer_waters": 10, "hydrogen_bonds_taken_from_them": 7, "ωB97M-V_charge_on_them_e": -0.13, "B3LYP-D4_bonds_to_the_centre_Å": {"OH": [2.12, 2.131], "H₂O": [2.158, 2.179, 2.202, 2.206]}, "ωB97M-V_chemical_potential_less_that_with_no_outer_waters_kJ_per_mol": -59.9}, {"hydrogen_bonds_given_to_the_outer_waters": 10, "hydrogen_bonds_taken_from_them": 7, "ωB97M-V_charge_on_them_e": -0.15, "B3LYP-D4_bonds_to_the_centre_Å": {"OH": [2.124, 2.128], "H₂O": [2.164, 2.172, 2.201, 2.202]}, "ωB97M-V_chemical_potential_less_that_with_no_outer_waters_kJ_per_mol": -68.5}], "the_first_cluster's_B3LYP-D4_atoms_Å": "Ru 0.000 0.000 0.000; O -0.462 -2.109 -0.406; O -1.931 0.177 0.857; O 0.438 2.038 0.406; O 0.934 -0.681 1.833; O 1.972 -0.279 -0.956; O -0.840 0.652 -1.870; H 1.640 -0.104 2.215; H -1.956 0.917 1.484; H 2.353 -1.107 -0.589; H -1.122 -2.391 0.271; H -1.811 0.465 -1.890; H 0.079 2.564 -0.324; H 0.344 -0.966 2.578; H 0.343 -2.631 -0.222; H 2.556 0.461 -0.660; H -0.412 0.174 -2.617; O -0.715 -1.549 3.800; H -1.410 -1.856 3.172; H -0.975 -0.650 4.125; O -3.432 0.195 -1.244; H -3.986 0.988 -1.292; H -2.946 0.250 -0.350; O -1.070 2.543 2.453; H -1.218 3.497 2.524; H -0.443 2.407 1.663; O 3.026 0.847 2.702; H 3.137 1.336 1.844; H 3.804 0.274 2.775; O 1.679 -2.024 5.126; H 0.807 -2.026 4.675; H 1.531 -2.461 5.993; O 1.370 -3.233 7.627; H 1.188 -4.185 7.569; H 0.619 -2.875 8.127; O -2.278 -2.197 1.662; H -3.204 -2.473 1.608; H -2.246 -1.199 1.395; O 2.963 1.933 0.250; H 3.378 2.741 -0.084; H 1.943 2.104 0.302; O 1.807 0.739 5.253; H 1.814 -0.249 5.285; H 2.232 0.944 4.395; O -0.918 1.012 4.714; H 0.041 0.987 4.945; H -0.965 1.587 3.912; O 0.928 -0.676 -3.485; H 1.356 -0.163 -4.187; H 1.483 -0.534 -2.684; O 2.192 -2.655 0.433; H 1.854 -2.085 1.164; H 2.836 -3.262 0.827"}], "run_times": ["a search by a learned potential (OrbMol-v2, with a cheap continuum), with single points by B3LYP-D4 in C-PCM water in PySCF, 4 runs (3 to 17 atoms): 18 to 231 s each on 8 vCPUs (AMD EPYC).", "relaxation of the likeliest forms by B3LYP-D4 in C-PCM water, in PySCF, 4 runs (13 to 17 atoms): 319 to 812 s each on 8 vCPUs (AMD EPYC, Intel Xeon).", "a search by a learned potential (OrbMol-v2, with a cheap continuum), with single points and forces by B3LYP-D4 in C-PCM water in PySCF, 2 runs (16 to 17 atoms): 138 to 231 s each on 8 vCPUs (AMD EPYC, Intel Xeon).", "relaxation of the likeliest forms by B3LYP-D4 in C-PCM water, in PySCF (3 atoms): 17 s on 4 vCPUs (AMD EPYC).", "vibrations by B3LYP-D4 in C-PCM water, in PySCF, 2 runs (2 to 3 atoms): 5 to 7 s each on 4 vCPUs (AMD EPYC).", "def2-TZVPD single points in PySCF, in four functionals in SMD water, and in ωB97M-V also in C-PCM and a vacuum, 9 runs (2 to 17 atoms): 5 to 628 s each on 4 vCPUs (AMD EPYC, Intel Xeon).", "vibrations by B3LYP-D4 in C-PCM water, in PySCF, 2 runs (16 to 17 atoms): 301 to 323 s each on 16 vCPUs (AMD EPYC, Intel Xeon).", "a search of outer waters by a learned potential (OrbMol-v2, with a cheap continuum), 6 runs (52 to 53 atoms): 512 to 1,210 s each on 32 vCPUs (AMD EPYC, Intel Xeon).", "relaxation with outer waters by B3LYP-D4 in C-PCM water, in PySCF, 6 runs (52 to 53 atoms): 519 to 2,057 s each on 16 vCPUs (AMD EPYC, Intel Xeon).", "vibrations with outer waters by B3LYP-D4 in C-PCM water, in PySCF, 15 runs (52 to 53 atoms): 1,317 to 2,352 s each on 32 vCPUs (AMD EPYC, Intel Xeon).", "def2-TZVPD single points in PySCF, in three functionals in SMD water, 6 runs (52 to 53 atoms): 1,238 to 1,432 s each on 16 vCPUs (AMD EPYC, Intel Xeon).", "relaxation by B3LYP-D4 in C-PCM water, in PySCF (2 atoms): 17 s on 4 vCPUs (AMD EPYC)."]}